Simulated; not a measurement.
{"material": "amorphous Al₀.₆Ge₀.₄O₁.₇ on 4H-SiC", "family": "amorphous insulators on GaN and silicon carbide", "design": {"channel": "4H-SiC", "host": "Al", "guest": "Ge", "share": 0.4, "nitrogen": 0}, "what": "one periodic stack of amorphous Al₀.₆Ge₀.₄O₁.₇ and 4H-SiC(0001), with two interfaces", "formula": "Al24C120Ge16H24O80Si120", "method": "Quenched from the melt with the learned potential PET-MAD, and partly relaxed in r²SCAN with the channel's inner planes held. The barriers use this stack's line-up, HSE06 edges for the channel, and dielectric-dependent PBE0 edges for the vibrating glass. The channel is two mirrored halves, whose backs are capped with hydrogen and face each other across a gap.", "check_against_measurements": {"summary": "Barriers for holes were compared with 18 photoemission values from three groups, mostly of simple oxides on GaN. A change of insulator within one group's values was 0.63 eV off, against 1.03 eV for predicting no change, but among the metal oxides alone it was hardly better than predicting no change. Barriers for electrons failed the same check (1.6 eV off, no better than no change), and oxynitrides, the interface's own dipole and the other properties are unchecked.", "properties": {"barrier for holes": {"bar": "missed, with an error in a change of 0.63 eV, where 0.5 was allowed and predicting no change gives 1.03", "least_change_taken_as_resolved": "0.65 eV"}}, "failed": {"barrier for electrons": "an error in a change of 1.63 eV, against a bar of 0.50 and 1.60 for predicting no change"}}, "known_limit": "Against 12 measured cases on GaN and SiC, ten of this method's conduction edges were within about 0.8 eV, as often high as low. MgO's was about 3 eV too low, and that of an oxide of Al and Ti 1.5 eV too high. So a change in the barrier for electrons between insulators was no better than predicting none.", "caveats": ["By our own rule, a cell is partly crystallised if its cations' strongest Bragg peak is over half a perfect crystal's. Glassy ones have 0.15 to 0.4 of it, and some lie between.", "The hybrid's gaps of these glasses can miss those of real films by about 2 eV either way. Silica's is 9.9 eV against a measured 8.9 (Afanas'ev and Stesmans, 2000), and MgO's barriers on GaN are 2.3 eV for holes and 0.1 for electrons, against a measured 1.2 and 2.8 (Supardan and colleagues, 2019)."], "against_photoemission": "This very pair wasn't compared. In the check's Al₂O₃ on 4H-SiC, the insulator's conduction edge over the channel's valence edge is 0.82 eV below one group's measured value, and the barrier for holes is 0.71 eV above one group's measured value. This design may miss by another amount.", "quench_ps": 13.8, "partly_crystallised": false, "strongest_bragg_peak_of_the_cations": 0.238, "barriers_ev": {"electrons": 0.914, "holes": 2.722}, "r2scan_gap_at_one_k_point_ev": 0.024, "largest_force_left_ev_angstrom": 0.112, "structure_from_learned_potential": {"lattice_angstrom": [[9.228, 5.328, 0.0], [-9.228, 5.328, 0.0], [0.0, 0.0, 45.521]], "sites_fractional": [["Si", 0.0041, 0.5041, 0.6028], ["Si", 0.1647, 0.8388, 0.6037], ["Si", 0.9995, 0.0053, 0.6011], ["Si", 0.1689, 0.3374, 0.6022], ["Si", 0.3379, 0.6717, 0.6029], ["Si", 0.3343, 0.1705, 0.6023], ["Si", 0.5063, 0.507, 0.6035], ["Si", 0.6693, 0.8396, 0.5995], ["Si", 0.5032, 0.0043, 0.6022], ["Si", 0.6751, 0.3351, 0.6051], ["Si", 0.8335, 0.673, 0.6029], ["Si", 0.8367, 0.1718, 0.6002], ["C", 0.17, 0.6725, 0.5894], ["C", 0.3341, 0.0028, 0.5889], ["C", 0.168, 0.1696, 0.5879], ["C", 0.3374, 0.5041, 0.5888], ["C", 0.5017, 0.8373, 0.5875], ["C", 0.5055, 0.3371, 0.5903], ["C", 0.6692, 0.6716, 0.5875], ["C", 0.8353, 0.0051, 0.5866], ["C", 0.6689, 0.1702, 0.5877], ["C", 0.8356, 0.5057, 0.5895], ["C", 0.9993, 0.8372, 0.5881], ["C", 0.0031, 0.3379, 0.5873], ["Si", 0.1671, 0.6678, 0.5476], ["Si", 0.3331, 0.0002, 0.5474], ["Si", 0.1669, 0.167, 0.5468], ["Si", 0.3341, 0.5008, 0.5473], ["Si", 0.4998, 0.8337, 0.5466], ["Si", 0.5015, 0.3341, 0.548], ["Si", 0.6671, 0.667, 0.5466], ["Si", 0.8337, 0.0009, 0.546], ["Si", 0.6668, 0.1677, 0.5469], ["Si", 0.8333, 0.5009, 0.5477], ["Si", 0.9997, 0.8335, 0.547], ["Si", 0.0006, 0.3343, 0.5466], ["C", 0.1667, 0.5, 0.533], ["C", 0.3333, 0.8333, 0.533], ["C", 0.1667, 1.0, 0.533], ["C", 0.3333, 0.3333, 0.533], ["C", 0.5, 0.6667, 0.533], ["C", 0.5, 0.1667, 0.533], ["C", 0.6667, 0.5, 0.533], ["C", 0.8333, 0.8333, 0.533], ["C", 0.6667, 1.0, 0.533], ["C", 0.8333, 0.3333, 0.533], ["C", 0.0, 0.6667, 0.533], ["C", 0.0, 0.1667, 0.533], ["Si", 0.1667, 0.5, 0.4914], ["Si", 0.3333, 0.8333, 0.4914], ["Si", 0.1667, 1.0, 0.4914], ["Si", 0.3333, 0.3333, 0.4914], ["Si", 0.5, 0.6667, 0.4914], ["Si", 0.5, 0.1667, 0.4914], ["Si", 0.6667, 0.5, 0.4914], ["Si", 0.8333, 0.8333, 0.4914], ["Si", 0.6667, 1.0, 0.4914], ["Si", 0.8333, 0.3333, 0.4914], ["Si", 0.0, 0.6667, 0.4914], ["Si", 0.0, 0.1667, 0.4914], ["C", 0.1667, 0.6667, 0.4775], ["C", 0.3333, 0.0, 0.4775], ["C", 0.1667, 0.1667, 0.4775], ["C", 0.3333, 0.5, 0.4775], ["C", 0.5, 0.8333, 0.4775], ["C", 0.5, 0.3333, 0.4775], ["C", 0.6667, 0.6667, 0.4775], ["C", 0.8333, 0.0, 0.4775], ["C", 0.6667, 0.1667, 0.4775], ["C", 0.8333, 0.5, 0.4775], ["C", 0.0, 0.8333, 0.4775], ["C", 0.0, 0.3333, 0.4775], ["Si", 0.1667, 0.6667, 0.4361], ["Si", 0.3333, 0.0, 0.4361], ["Si", 0.1667, 0.1667, 0.4361], ["Si", 0.3333, 0.5, 0.4361], ["Si", 0.5, 0.8333, 0.4361], ["Si", 0.5, 0.3333, 0.4361], ["Si", 0.6667, 0.6667, 0.4361], ["Si", 0.8333, 0.0, 0.4361], ["Si", 0.6667, 0.1667, 0.4361], ["Si", 0.8333, 0.5, 0.4361], ["Si", 0.0, 0.8333, 0.4361], ["Si", 0.0, 0.3333, 0.4361], ["C", 1.0, 0.5, 0.4224], ["C", 0.1667, 0.8333, 0.4224], ["C", 0.0, 0.0, 0.4224], ["C", 0.1667, 0.3333, 0.4224], ["C", 0.3333, 0.6667, 0.4224], ["C", 0.3333, 0.1667, 0.4224], ["C", 0.5, 0.5, 0.4224], ["C", 0.6667, 0.8333, 0.4224], ["C", 0.5, 1.0, 0.4224], ["C", 0.6667, 0.3333, 0.4224], ["C", 0.8333, 0.6667, 0.4224], ["C", 0.8333, 0.1667, 0.4224], ["Si", 1.0, 0.5, 0.3808], ["Si", 0.1667, 0.8333, 0.3808], ["Si", 0.0, 0.0, 0.3808], ["Si", 0.1667, 0.3333, 0.3808], ["Si", 0.3333, 0.6667, 0.3808], ["Si", 0.3333, 0.1667, 0.3808], ["Si", 0.5, 0.5, 0.3808], ["Si", 0.6667, 0.8333, 0.3808], ["Si", 0.5, 1.0, 0.3808], ["Si", 0.6667, 0.3333, 0.3808], ["Si", 0.8333, 0.6667, 0.3808], ["Si", 0.8333, 0.1667, 0.3808], ["C", 0.1667, 0.6667, 0.3669], ["C", 0.3333, 0.0, 0.3669], ["C", 0.1667, 0.1667, 0.3669], ["C", 0.3333, 0.5, 0.3669], ["C", 0.5, 0.8333, 0.3669], ["C", 0.5, 0.3333, 0.3669], ["C", 0.6667, 0.6667, 0.3669], ["C", 0.8333, 0.0, 0.3669], ["C", 0.6667, 0.1667, 0.3669], ["C", 0.8333, 0.5, 0.3669], ["C", 0.0, 0.8333, 0.3669], ["C", 0.0, 0.3333, 0.3669], ["H", 0.1667, 0.6667, 0.3434], ["H", 0.3333, 0.0, 0.3434], ["H", 0.1667, 0.1667, 0.3434], ["H", 0.3333, 0.5, 0.3434], ["H", 0.5, 0.8333, 0.3434], ["H", 0.5, 0.3333, 0.3434], ["H", 0.6667, 0.6667, 0.3434], ["H", 0.8333, 0.0, 0.3434], ["H", 0.6667, 0.1667, 0.3434], ["H", 0.8333, 0.5, 0.3434], ["H", 0.0, 0.8333, 0.3434], ["H", 0.0, 0.3333, 0.3434], ["Si", 0.0002, 0.5045, 0.998], ["Si", 0.1682, 0.8366, 0.9995], ["Si", 0.9961, 0.0057, 0.9986], ["Si", 0.1783, 0.3362, 0.9984], ["Si", 0.3323, 0.6614, 0.997], ["Si", 0.3269, 0.162, 0.9984], ["Si", 0.5046, 0.5059, 0.0013], ["Si", 0.6693, 0.835, 0.0008], ["Si", 0.5003, 0.0046, 0.0], ["Si", 0.6635, 0.3374, 0.9994], ["Si", 0.8353, 0.6717, 0.0008], ["Si", 0.8309, 0.1686, 0.9999], ["C", 0.1686, 0.668, 0.013], ["C", 0.3328, 0.001, 0.0143], ["C", 0.1641, 0.1663, 0.0138], ["C", 0.3365, 0.5021, 0.0146], ["C", 0.4995, 0.833, 0.0123], ["C", 0.4959, 0.333, 0.0134], ["C", 0.6703, 0.6706, 0.0151], ["C", 0.8312, 0.0028, 0.0147], ["C", 0.6676, 0.1724, 0.0142], ["C", 0.8331, 0.5025, 0.0138], ["C", 0.0008, 0.8391, 0.0136], ["C", 0.0042, 0.3366, 0.0112], ["Si", 0.1674, 0.6667, 0.0543], ["Si", 0.3329, 0.0001, 0.055], ["Si", 0.1662, 0.1665, 0.0548], ["Si", 0.3334, 0.5002, 0.0551], ["Si", 0.4992, 0.8327, 0.0543], ["Si", 0.4987, 0.3327, 0.0548], ["Si", 0.6675, 0.6674, 0.0558], ["Si", 0.8331, 0.0005, 0.0554], ["Si", 0.6669, 0.1679, 0.0551], ["Si", 0.8335, 0.5003, 0.0549], ["Si", 0.0004, 0.8348, 0.0548], ["Si", 0.0013, 0.3343, 0.0539], ["C", 0.1667, 0.5, 0.069], ["C", 0.3333, 0.8333, 0.069], ["C", 0.1667, 1.0, 0.069], ["C", 0.3333, 0.3333, 0.069], ["C", 0.5, 0.6667, 0.069], ["C", 0.5, 0.1667, 0.069], ["C", 0.6667, 0.5, 0.069], ["C", 0.8333, 0.8333, 0.069], ["C", 0.6667, 1.0, 0.069], ["C", 0.8333, 0.3333, 0.069], ["C", 0.0, 0.6667, 0.069], ["C", 0.0, 0.1667, 0.069], ["Si", 0.1667, 0.5, 0.1106], ["Si", 0.3333, 0.8333, 0.1106], ["Si", 0.1667, 1.0, 0.1106], ["Si", 0.3333, 0.3333, 0.1106], ["Si", 0.5, 0.6667, 0.1106], ["Si", 0.5, 0.1667, 0.1106], ["Si", 0.6667, 0.5, 0.1106], ["Si", 0.8333, 0.8333, 0.1106], ["Si", 0.6667, 1.0, 0.1106], ["Si", 0.8333, 0.3333, 0.1106], ["Si", 0.0, 0.6667, 0.1106], ["Si", 0.0, 0.1667, 0.1106], ["C", 0.1667, 0.6667, 0.1245], ["C", 0.3333, 0.0, 0.1245], ["C", 0.1667, 0.1667, 0.1245], ["C", 0.3333, 0.5, 0.1245], ["C", 0.5, 0.8333, 0.1245], ["C", 0.5, 0.3333, 0.1245], ["C", 0.6667, 0.6667, 0.1245], ["C", 0.8333, 0.0, 0.1245], ["C", 0.6667, 0.1667, 0.1245], ["C", 0.8333, 0.5, 0.1245], ["C", 0.0, 0.8333, 0.1245], ["C", 0.0, 0.3333, 0.1245], ["Si", 0.1667, 0.6667, 0.1659], ["Si", 0.3333, 0.0, 0.1659], ["Si", 0.1667, 0.1667, 0.1659], ["Si", 0.3333, 0.5, 0.1659], ["Si", 0.5, 0.8333, 0.1659], ["Si", 0.5, 0.3333, 0.1659], ["Si", 0.6667, 0.6667, 0.1659], ["Si", 0.8333, 0.0, 0.1659], ["Si", 0.6667, 0.1667, 0.1659], ["Si", 0.8333, 0.5, 0.1659], ["Si", 0.0, 0.8333, 0.1659], ["Si", 0.0, 0.3333, 0.1659], ["C", 1.0, 0.5, 0.1796], ["C", 0.1667, 0.8333, 0.1796], ["C", 0.0, 0.0, 0.1796], ["C", 0.1667, 0.3333, 0.1796], ["C", 0.3333, 0.6667, 0.1796], ["C", 0.3333, 0.1667, 0.1796], ["C", 0.5, 0.5, 0.1796], ["C", 0.6667, 0.8333, 0.1796], ["C", 0.5, 1.0, 0.1796], ["C", 0.6667, 0.3333, 0.1796], ["C", 0.8333, 0.6667, 0.1796], ["C", 0.8333, 0.1667, 0.1796], ["Si", 1.0, 0.5, 0.2212], ["Si", 0.1667, 0.8333, 0.2212], ["Si", 0.0, 0.0, 0.2212], ["Si", 0.1667, 0.3333, 0.2212], ["Si", 0.3333, 0.6667, 0.2212], ["Si", 0.3333, 0.1667, 0.2212], ["Si", 0.5, 0.5, 0.2212], ["Si", 0.6667, 0.8333, 0.2212], ["Si", 0.5, 1.0, 0.2212], ["Si", 0.6667, 0.3333, 0.2212], ["Si", 0.8333, 0.6667, 0.2212], ["Si", 0.8333, 0.1667, 0.2212], ["C", 0.1667, 0.6667, 0.2351], ["C", 0.3333, 0.0, 0.2351], ["C", 0.1667, 0.1667, 0.2351], ["C", 0.3333, 0.5, 0.2351], ["C", 0.5, 0.8333, 0.2351], ["C", 0.5, 0.3333, 0.2351], ["C", 0.6667, 0.6667, 0.2351], ["C", 0.8333, 0.0, 0.2351], ["C", 0.6667, 0.1667, 0.2351], ["C", 0.8333, 0.5, 0.2351], ["C", 0.0, 0.8333, 0.2351], ["C", 0.0, 0.3333, 0.2351], ["H", 0.1667, 0.6667, 0.2586], ["H", 0.3333, 0.0, 0.2586], ["H", 0.1667, 0.1667, 0.2586], ["H", 0.3333, 0.5, 0.2586], ["H", 0.5, 0.8333, 0.2586], ["H", 0.5, 0.3333, 0.2586], ["H", 0.6667, 0.6667, 0.2586], ["H", 0.8333, 0.0, 0.2586], ["H", 0.6667, 0.1667, 0.2586], ["H", 0.8333, 0.5, 0.2586], ["H", 0.0, 0.8333, 0.2586], ["H", 0.0, 0.3333, 0.2586], ["O", 0.028, 0.6001, 0.8412], ["O", 0.1116, 0.3673, 0.7376], ["O", 0.6231, 0.4882, 0.7938], ["Ge", 0.5199, 0.5697, 0.7982], ["Al", 0.5172, 0.0303, 0.7998], ["Ge", 0.8475, 0.1894, 0.8063], ["O", 0.9154, 0.8078, 0.8624], ["O", 0.1009, 0.542, 0.7851], ["Al", 0.2316, 0.8925, 0.6999], ["O", 0.0021, 0.4903, 0.6378], ["O", 0.8464, 0.3051, 0.832], ["O", 0.2201, 0.1699, 0.7595], ["Al", 0.9768, 0.3847, 0.7153], ["Al", 0.6771, 0.6728, 0.9404], ["O", 0.3629, 0.6791, 0.7452], ["O", 0.3302, 0.6303, 0.9623], ["O", 0.5749, 0.6925, 0.828], ["Ge", 0.2103, 0.316, 0.821], ["O", 0.2204, 0.8976, 0.8645], ["O", 0.9045, 0.083, 0.9113], ["O", 0.6322, 0.9569, 0.9219], ["O", 0.0209, 0.7325, 0.9111], ["O", 0.3725, 0.0501, 0.7917], ["O", 0.6949, 0.834, 0.9643], ["Al", 0.7784, 0.0712, 0.7198], ["O", 0.8617, 0.4475, 0.6937], ["O", 0.7085, 0.5363, 0.9186], ["Al", 0.6911, 0.2843, 0.7531], ["Al", 0.8412, 0.6732, 0.8941], ["Al", 0.5154, 0.009, 0.6744], ["O", 0.7038, 0.3278, 0.6401], ["O", 0.9784, 0.9989, 0.6373], ["O", 0.5324, 0.8741, 0.7918], ["Ge", 0.6283, 0.878, 0.8315], ["O", 0.224, 0.3423, 0.9639], ["O", 0.8139, 0.1537, 0.9642], ["Al", 0.9939, 0.8494, 0.6582], ["Ge", 0.2934, 0.1584, 0.6747], ["Al", 0.9993, 0.6783, 0.9488], ["O", 0.0616, 0.5711, 0.7299], ["O", 0.6574, 0.3502, 0.9643], ["O", 0.8293, 0.6973, 0.6397], ["Al", 0.7695, 0.6206, 0.7707], ["Ge", 0.0275, 0.2551, 0.8916], ["Al", 0.5205, 0.0381, 0.9287], ["O", 0.8129, 0.2427, 0.733], ["O", 0.8067, 0.5376, 0.8641], ["O", 0.1265, 0.9963, 0.6865], ["O", 0.409, 0.7584, 0.8774], ["O", 0.396, 0.0775, 0.687], ["O", 0.8428, 0.8669, 0.6813], ["O", 0.7001, 0.0421, 0.6833], ["O", 0.4176, 0.3524, 0.9255], ["Ge", 0.376, 0.6807, 0.6763], ["Ge", 0.5817, 0.3525, 0.9298], ["O", 0.9988, 0.1324, 0.8626], ["O", 0.7855, 0.482, 0.7493], ["Al", 0.0791, 0.2028, 0.7538], ["O", 0.7903, 0.0091, 0.8153], ["O", 0.5159, 0.6452, 0.919], ["O", 0.6831, 0.8504, 0.6359], ["O", 0.3301, 0.175, 0.6377], ["Ge", 0.3544, 0.8546, 0.8564], ["Ge", 0.9112, 0.6806, 0.8365], ["O", 0.1713, 0.334, 0.637], ["Al", 0.8833, 0.957, 0.8806], ["Ge", 0.9192, 0.6012, 0.7189], ["Ge", 0.3346, 0.0964, 0.7574], ["Al", 0.6594, 0.6948, 0.6575], ["O", 0.012, 0.229, 0.7891], ["O", 0.1492, 0.8257, 0.9643], ["O", 0.5022, 0.0197, 0.9658], ["O", 0.2335, 0.9364, 0.7366], ["O", 0.9773, 0.0228, 0.9632], ["Ge", 0.1924, 0.9128, 0.9034], ["Ge", 0.8089, 0.01, 0.9444], ["O", 0.9904, 0.5222, 0.9629], ["O", 0.5433, 0.7005, 0.6846], ["O", 0.6955, 0.8876, 0.8684], ["O", 0.9754, 0.2892, 0.6829], ["O", 0.2726, 0.2922, 0.69], ["Al", 0.8655, 0.3539, 0.659], ["O", 0.9396, 0.0546, 0.7297], ["O", 0.299, 0.7591, 0.8229], ["O", 0.5342, 0.5357, 0.6384], ["O", 0.8949, 0.7102, 0.8004], ["O", 0.3045, 0.1424, 0.9637], ["O", 0.1552, 0.0489, 0.9101], ["O", 0.3334, 0.4759, 0.7941], ["O", 0.1863, 0.3259, 0.9115], ["Al", 0.1877, 0.5482, 0.7528], ["O", 0.5294, 0.5389, 0.966], ["O", 0.5089, 0.0043, 0.6371], ["O", 0.956, 0.3704, 0.8898], ["O", 0.6901, 0.179, 0.7859], ["O", 0.839, 0.6805, 0.9643], ["Al", 0.8162, 0.008, 0.6565], ["O", 0.5819, 0.2095, 0.9124], ["Ge", 0.533, 0.7938, 0.7579], ["Al", 0.1657, 0.3586, 0.674], ["Al", 0.234, 0.2056, 0.9346], ["O", 0.3496, 0.921, 0.9143], ["O", 0.841, 0.1664, 0.6362], ["Al", 0.369, 0.5041, 0.9414], ["O", 0.8761, 0.7363, 0.7369], ["O", 0.0265, 0.7538, 0.6934], ["O", 0.1403, 0.8481, 0.6387], ["O", 0.6196, 0.6909, 0.7671], ["O", 0.2253, 0.5298, 0.6885], ["O", 0.3671, 0.8375, 0.6885], ["O", 0.5305, 0.9876, 0.8387], ["Al", 0.9, 0.4287, 0.8601], ["Al", 0.5625, 0.8014, 0.8983], ["O", 0.3515, 0.6846, 0.638], ["Ge", 0.1622, 0.5815, 0.82], ["Al", 0.9547, 0.903, 0.714], ["O", 0.628, 0.94, 0.7364], ["O", 0.799, 0.8037, 0.9108], ["O", 0.1615, 0.4398, 0.8394], ["O", 0.5108, 0.2099, 0.7434]]}, "structure_after_r2scan": {"lattice_angstrom": [[9.228, 5.328, 0.0], [-9.228, 5.328, 0.0], [0.0, 0.0, 45.521]], "sites_fractional": [["Si", 0.002, 0.4994, 0.6033], ["Si", 0.1627, 0.8338, 0.6036], ["Si", 0.9975, 0.0019, 0.6013], ["Si", 0.1681, 0.3338, 0.6024], ["Si", 0.3359, 0.6672, 0.6029], ["Si", 0.3332, 0.1666, 0.6025], ["Si", 0.5053, 0.5038, 0.6035], ["Si", 0.6671, 0.835, 0.5996], ["Si", 0.501, 0.0, 0.6024], ["Si", 0.6727, 0.3316, 0.6048], ["Si", 0.8316, 0.668, 0.6021], ["Si", 0.8333, 0.1673, 0.6001], ["C", 0.1674, 0.6677, 0.5897], ["C", 0.3319, 0.9985, 0.5891], ["C", 0.1663, 0.1657, 0.5883], ["C", 0.3353, 0.4999, 0.5888], ["C", 0.4994, 0.8329, 0.5878], ["C", 0.5028, 0.3333, 0.5902], ["C", 0.6672, 0.6678, 0.5873], ["C", 0.833, 0.0012, 0.5868], ["C", 0.6656, 0.1657, 0.5877], ["C", 0.8339, 0.5014, 0.5893], ["C", 0.9978, 0.8341, 0.5881], ["C", 0.0009, 0.3334, 0.5876], ["Si", 0.167, 0.6671, 0.5477], ["Si", 0.3332, 0.9998, 0.5474], ["Si", 0.1668, 0.1666, 0.5469], ["Si", 0.3342, 0.5004, 0.5474], ["Si", 0.4998, 0.8334, 0.5467], ["Si", 0.5014, 0.3338, 0.5479], ["Si", 0.667, 0.6668, 0.5465], ["Si", 0.8337, 0.0006, 0.5461], ["Si", 0.6665, 0.1671, 0.5468], ["Si", 0.8335, 0.5004, 0.5476], ["Si", 0.9999, 0.8336, 0.5469], ["Si", 0.0007, 0.334, 0.5468], ["C", 0.1667, 0.5, 0.533], ["C", 0.3333, 0.8333, 0.533], ["C", 0.1667, 1.0, 0.533], ["C", 0.3333, 0.3333, 0.533], ["C", 0.5, 0.6667, 0.533], ["C", 0.5, 0.1667, 0.533], ["C", 0.6667, 0.5, 0.533], ["C", 0.8333, 0.8333, 0.533], ["C", 0.6667, 1.0, 0.533], ["C", 0.8333, 0.3333, 0.533], ["C", 0.0, 0.6667, 0.533], ["C", 0.0, 0.1667, 0.533], ["Si", 0.1667, 0.5, 0.4914], ["Si", 0.3333, 0.8333, 0.4914], ["Si", 0.1667, 1.0, 0.4914], ["Si", 0.3333, 0.3333, 0.4914], ["Si", 0.5, 0.6667, 0.4914], ["Si", 0.5, 0.1667, 0.4914], ["Si", 0.6667, 0.5, 0.4914], ["Si", 0.8333, 0.8333, 0.4914], ["Si", 0.6667, 1.0, 0.4914], ["Si", 0.8333, 0.3333, 0.4914], ["Si", 0.0, 0.6667, 0.4914], ["Si", 0.0, 0.1667, 0.4914], ["C", 0.1667, 0.6667, 0.4775], ["C", 0.3333, 0.0, 0.4775], ["C", 0.1667, 0.1667, 0.4775], ["C", 0.3333, 0.5, 0.4775], ["C", 0.5, 0.8333, 0.4775], ["C", 0.5, 0.3333, 0.4775], ["C", 0.6667, 0.6667, 0.4775], ["C", 0.8333, 0.0, 0.4775], ["C", 0.6667, 0.1667, 0.4775], ["C", 0.8333, 0.5, 0.4775], ["C", 0.0, 0.8333, 0.4775], ["C", 0.0, 0.3333, 0.4775], ["Si", 0.1667, 0.6667, 0.4361], ["Si", 0.3333, 0.0, 0.4361], ["Si", 0.1667, 0.1667, 0.4361], ["Si", 0.3333, 0.5, 0.4361], ["Si", 0.5, 0.8333, 0.4361], ["Si", 0.5, 0.3333, 0.4361], ["Si", 0.6667, 0.6667, 0.4361], ["Si", 0.8333, 0.0, 0.4361], ["Si", 0.6667, 0.1667, 0.4361], ["Si", 0.8333, 0.5, 0.4361], ["Si", 0.0, 0.8333, 0.4361], ["Si", 0.0, 0.3333, 0.4361], ["C", 1.0, 0.5, 0.4224], ["C", 0.1667, 0.8333, 0.4224], ["C", 0.0, 0.0, 0.4224], ["C", 0.1667, 0.3333, 0.4224], ["C", 0.3333, 0.6667, 0.4224], ["C", 0.3333, 0.1667, 0.4224], ["C", 0.5, 0.5, 0.4224], ["C", 0.6667, 0.8333, 0.4224], ["C", 0.5, 1.0, 0.4224], ["C", 0.6667, 0.3333, 0.4224], ["C", 0.8333, 0.6667, 0.4224], ["C", 0.8333, 0.1667, 0.4224], ["Si", 1.0, 0.5, 0.3808], ["Si", 0.1667, 0.8333, 0.3808], ["Si", 0.0, 0.0, 0.3808], ["Si", 0.1667, 0.3333, 0.3808], ["Si", 0.3333, 0.6667, 0.3808], ["Si", 0.3333, 0.1667, 0.3808], ["Si", 0.5, 0.5, 0.3808], ["Si", 0.6667, 0.8333, 0.3808], ["Si", 0.5, 1.0, 0.3808], ["Si", 0.6667, 0.3333, 0.3808], ["Si", 0.8333, 0.6667, 0.3808], ["Si", 0.8333, 0.1667, 0.3808], ["C", 0.1667, 0.6667, 0.3669], ["C", 0.3333, 0.0, 0.3669], ["C", 0.1667, 0.1667, 0.3669], ["C", 0.3333, 0.5, 0.3669], ["C", 0.5, 0.8333, 0.3669], ["C", 0.5, 0.3333, 0.3669], ["C", 0.6667, 0.6667, 0.3669], ["C", 0.8333, 0.0, 0.3669], ["C", 0.6667, 0.1667, 0.3669], ["C", 0.8333, 0.5, 0.3669], ["C", 0.0, 0.8333, 0.3669], ["C", 0.0, 0.3333, 0.3669], ["H", 0.1667, 0.6667, 0.3434], ["H", 0.3333, 0.0, 0.3434], ["H", 0.1667, 0.1667, 0.3434], ["H", 0.3333, 0.5, 0.3434], ["H", 0.5, 0.8333, 0.3434], ["H", 0.5, 0.3333, 0.3434], ["H", 0.6667, 0.6667, 0.3434], ["H", 0.8333, 0.0, 0.3434], ["H", 0.6667, 0.1667, 0.3434], ["H", 0.8333, 0.5, 0.3434], ["H", 0.0, 0.8333, 0.3434], ["H", 0.0, 0.3333, 0.3434], ["Si", 0.9995, 0.5007, 0.9982], ["Si", 0.1671, 0.8337, 0.9992], ["Si", 0.9963, 0.0038, 0.9983], ["Si", 0.1779, 0.3349, 0.998], ["Si", 0.3337, 0.6607, 0.9972], ["Si", 0.3267, 0.1603, 0.9984], ["Si", 0.5059, 0.5032, 0.0019], ["Si", 0.669, 0.8316, 0.0007], ["Si", 0.4996, 0.0019, 0.9998], ["Si", 0.6627, 0.3335, 0.9995], ["Si", 0.8348, 0.6683, 0.0008], ["Si", 0.8298, 0.165, 0.9994], ["C", 0.1678, 0.6642, 0.013], ["C", 0.3308, 0.9974, 0.0141], ["C", 0.1628, 0.164, 0.0138], ["C", 0.3359, 0.4986, 0.0147], ["C", 0.4991, 0.8304, 0.0123], ["C", 0.4942, 0.3291, 0.0137], ["C", 0.67, 0.6679, 0.0153], ["C", 0.8301, 0.9996, 0.0145], ["C", 0.6661, 0.1684, 0.014], ["C", 0.8314, 0.4986, 0.0138], ["C", 0.9996, 0.8362, 0.0135], ["C", 0.0025, 0.3323, 0.011], ["Si", 0.1677, 0.6668, 0.0544], ["Si", 0.333, 0.9999, 0.055], ["Si", 0.1664, 0.1666, 0.0548], ["Si", 0.3337, 0.5003, 0.0553], ["Si", 0.4997, 0.8328, 0.0544], ["Si", 0.4988, 0.3323, 0.055], ["Si", 0.6679, 0.6675, 0.0559], ["Si", 0.8333, 0.0003, 0.0553], ["Si", 0.6672, 0.1676, 0.055], ["Si", 0.8334, 0.4999, 0.055], ["Si", 0.0006, 0.8348, 0.0548], ["Si", 0.0013, 0.3337, 0.054], ["C", 0.1667, 0.5, 0.069], ["C", 0.3333, 0.8333, 0.069], ["C", 0.1667, 1.0, 0.069], ["C", 0.3333, 0.3333, 0.069], ["C", 0.5, 0.6667, 0.069], ["C", 0.5, 0.1667, 0.069], ["C", 0.6667, 0.5, 0.069], ["C", 0.8333, 0.8333, 0.069], ["C", 0.6667, 1.0, 0.069], ["C", 0.8333, 0.3333, 0.069], ["C", 0.0, 0.6667, 0.069], ["C", 0.0, 0.1667, 0.069], ["Si", 0.1667, 0.5, 0.1106], ["Si", 0.3333, 0.8333, 0.1106], ["Si", 0.1667, 1.0, 0.1106], ["Si", 0.3333, 0.3333, 0.1106], ["Si", 0.5, 0.6667, 0.1106], ["Si", 0.5, 0.1667, 0.1106], ["Si", 0.6667, 0.5, 0.1106], ["Si", 0.8333, 0.8333, 0.1106], ["Si", 0.6667, 1.0, 0.1106], ["Si", 0.8333, 0.3333, 0.1106], ["Si", 0.0, 0.6667, 0.1106], ["Si", 0.0, 0.1667, 0.1106], ["C", 0.1667, 0.6667, 0.1245], ["C", 0.3333, 0.0, 0.1245], ["C", 0.1667, 0.1667, 0.1245], ["C", 0.3333, 0.5, 0.1245], ["C", 0.5, 0.8333, 0.1245], ["C", 0.5, 0.3333, 0.1245], ["C", 0.6667, 0.6667, 0.1245], ["C", 0.8333, 0.0, 0.1245], ["C", 0.6667, 0.1667, 0.1245], ["C", 0.8333, 0.5, 0.1245], ["C", 0.0, 0.8333, 0.1245], ["C", 0.0, 0.3333, 0.1245], ["Si", 0.1667, 0.6667, 0.1659], ["Si", 0.3333, 0.0, 0.1659], ["Si", 0.1667, 0.1667, 0.1659], ["Si", 0.3333, 0.5, 0.1659], ["Si", 0.5, 0.8333, 0.1659], ["Si", 0.5, 0.3333, 0.1659], ["Si", 0.6667, 0.6667, 0.1659], ["Si", 0.8333, 0.0, 0.1659], ["Si", 0.6667, 0.1667, 0.1659], ["Si", 0.8333, 0.5, 0.1659], ["Si", 0.0, 0.8333, 0.1659], ["Si", 0.0, 0.3333, 0.1659], ["C", 1.0, 0.5, 0.1796], ["C", 0.1667, 0.8333, 0.1796], ["C", 0.0, 0.0, 0.1796], ["C", 0.1667, 0.3333, 0.1796], ["C", 0.3333, 0.6667, 0.1796], ["C", 0.3333, 0.1667, 0.1796], ["C", 0.5, 0.5, 0.1796], ["C", 0.6667, 0.8333, 0.1796], ["C", 0.5, 1.0, 0.1796], ["C", 0.6667, 0.3333, 0.1796], ["C", 0.8333, 0.6667, 0.1796], ["C", 0.8333, 0.1667, 0.1796], ["Si", 1.0, 0.5, 0.2212], ["Si", 0.1667, 0.8333, 0.2212], ["Si", 0.0, 0.0, 0.2212], ["Si", 0.1667, 0.3333, 0.2212], ["Si", 0.3333, 0.6667, 0.2212], ["Si", 0.3333, 0.1667, 0.2212], ["Si", 0.5, 0.5, 0.2212], ["Si", 0.6667, 0.8333, 0.2212], ["Si", 0.5, 1.0, 0.2212], ["Si", 0.6667, 0.3333, 0.2212], ["Si", 0.8333, 0.6667, 0.2212], ["Si", 0.8333, 0.1667, 0.2212], ["C", 0.1667, 0.6667, 0.2351], ["C", 0.3333, 0.0, 0.2351], ["C", 0.1667, 0.1667, 0.2351], ["C", 0.3333, 0.5, 0.2351], ["C", 0.5, 0.8333, 0.2351], ["C", 0.5, 0.3333, 0.2351], ["C", 0.6667, 0.6667, 0.2351], ["C", 0.8333, 0.0, 0.2351], ["C", 0.6667, 0.1667, 0.2351], ["C", 0.8333, 0.5, 0.2351], ["C", 0.0, 0.8333, 0.2351], ["C", 0.0, 0.3333, 0.2351], ["H", 0.1667, 0.6667, 0.2586], ["H", 0.3333, 0.0, 0.2586], ["H", 0.1667, 0.1667, 0.2586], ["H", 0.3333, 0.5, 0.2586], ["H", 0.5, 0.8333, 0.2586], ["H", 0.5, 0.3333, 0.2586], ["H", 0.6667, 0.6667, 0.2586], ["H", 0.8333, 0.0, 0.2586], ["H", 0.6667, 0.1667, 0.2586], ["H", 0.8333, 0.5, 0.2586], ["H", 0.0, 0.8333, 0.2586], ["H", 0.0, 0.3333, 0.2586], ["O", 0.0061, 0.5529, 0.8398], ["O", 0.0911, 0.3244, 0.7374], ["O", 0.6079, 0.4401, 0.796], ["Ge", 0.5021, 0.5187, 0.8004], ["Al", 0.4971, 0.9808, 0.7989], ["Ge", 0.8277, 0.1432, 0.8065], ["O", 0.9003, 0.7707, 0.8611], ["O", 0.0847, 0.4942, 0.785], ["Al", 0.218, 0.8671, 0.6987], ["O", 0.9963, 0.4806, 0.6383], ["O", 0.8224, 0.2578, 0.832], ["O", 0.2061, 0.1342, 0.7609], ["Al", 0.9528, 0.3411, 0.7157], ["Al", 0.6794, 0.6608, 0.9402], ["O", 0.3457, 0.6325, 0.7457], ["O", 0.3341, 0.627, 0.9628], ["O", 0.5611, 0.6484, 0.8291], ["Ge", 0.185, 0.2603, 0.8219], ["O", 0.2075, 0.863, 0.8638], ["O", 0.8889, 0.0511, 0.9102], ["O", 0.6216, 0.9402, 0.9219], ["O", 0.0164, 0.71, 0.9106], ["O", 0.3487, 0.9948, 0.7912], ["O", 0.6957, 0.8259, 0.9642], ["Al", 0.7614, 0.0251, 0.7204], ["O", 0.8427, 0.4105, 0.694], ["O", 0.7032, 0.5169, 0.9192], ["Al", 0.6725, 0.2402, 0.7536], ["Al", 0.8339, 0.6444, 0.8935], ["Al", 0.5049, 0.9867, 0.6746], ["O", 0.6993, 0.3217, 0.6395], ["O", 0.9738, 0.9923, 0.6379], ["O", 0.5146, 0.825, 0.7918], ["Ge", 0.6087, 0.8323, 0.8312], ["O", 0.2233, 0.3407, 0.9634], ["O", 0.8084, 0.144, 0.9638], ["Al", 0.9863, 0.8375, 0.6571], ["Ge", 0.284, 0.1347, 0.6744], ["Al", 0.9965, 0.6684, 0.9488], ["O", 0.0409, 0.5288, 0.73], ["O", 0.6505, 0.3362, 0.9643], ["O", 0.8267, 0.688, 0.6387], ["Al", 0.7474, 0.5724, 0.7712], ["Ge", 0.0101, 0.219, 0.8895], ["Al", 0.5112, 0.0212, 0.9283], ["O", 0.7926, 0.1969, 0.7332], ["O", 0.7913, 0.501, 0.8644], ["O", 0.1183, 0.9698, 0.6853], ["O", 0.3873, 0.7209, 0.8791], ["O", 0.3859, 0.0545, 0.6872], ["O", 0.8329, 0.8405, 0.6811], ["O", 0.6886, 0.0159, 0.6839], ["O", 0.411, 0.3415, 0.9257], ["Ge", 0.3687, 0.6592, 0.676], ["Ge", 0.5727, 0.3361, 0.93], ["O", 0.9799, 0.0916, 0.8613], ["O", 0.7657, 0.4363, 0.7498], ["Al", 0.0618, 0.161, 0.7539], ["O", 0.7718, 0.963, 0.8153], ["O", 0.5158, 0.6327, 0.92], ["O", 0.6811, 0.8433, 0.6361], ["O", 0.3299, 0.1661, 0.638], ["Ge", 0.3345, 0.8105, 0.8558], ["Ge", 0.8939, 0.6395, 0.8358], ["O", 0.1693, 0.3266, 0.6372], ["Al", 0.8641, 0.9192, 0.88], ["Ge", 0.901, 0.5635, 0.719], ["Ge", 0.3142, 0.054, 0.7579], ["Al", 0.6601, 0.6885, 0.6579], ["O", 0.9916, 0.1828, 0.789], ["O", 0.1451, 0.8173, 0.9642], ["O", 0.4956, 0.0105, 0.9656], ["O", 0.2083, 0.9009, 0.7357], ["O", 0.9767, 0.0202, 0.963], ["Ge", 0.1863, 0.8888, 0.9024], ["Ge", 0.8039, 0.9996, 0.9443], ["O", 0.9888, 0.5143, 0.9631], ["O", 0.5373, 0.685, 0.6847], ["O", 0.6756, 0.8507, 0.8686], ["O", 0.9672, 0.2636, 0.6822], ["O", 0.2579, 0.2634, 0.6905], ["Al", 0.8573, 0.3367, 0.6578], ["O", 0.9255, 0.0124, 0.73], ["O", 0.2807, 0.7055, 0.8237], ["O", 0.5339, 0.5304, 0.6383], ["O", 0.8767, 0.6684, 0.7998], ["O", 0.2984, 0.1359, 0.9639], ["O", 0.1555, 0.028, 0.9098], ["O", 0.3162, 0.4278, 0.7971], ["O", 0.1656, 0.289, 0.9099], ["Al", 0.1683, 0.5055, 0.752], ["O", 0.5316, 0.53, 0.9666], ["O", 0.5057, 0.9962, 0.6374], ["O", 0.9326, 0.329, 0.8891], ["O", 0.6699, 0.1302, 0.7857], ["O", 0.8377, 0.6724, 0.9642], ["Al", 0.8124, 0.0016, 0.6563], ["O", 0.5686, 0.1919, 0.9123], ["Ge", 0.5169, 0.742, 0.7582], ["Al", 0.1578, 0.3367, 0.6744], ["Al", 0.2271, 0.1892, 0.933], ["O", 0.3427, 0.898, 0.9141], ["O", 0.8319, 0.1586, 0.6363], ["Al", 0.3745, 0.4977, 0.9433], ["O", 0.8514, 0.6905, 0.7373], ["O", 0.0084, 0.7269, 0.6949], ["O", 0.1348, 0.8358, 0.6387], ["O", 0.598, 0.636, 0.7682], ["O", 0.2218, 0.5078, 0.689], ["O", 0.3562, 0.8148, 0.6884], ["O", 0.5095, 0.9407, 0.838], ["Al", 0.8756, 0.3856, 0.8594], ["Al", 0.5462, 0.7817, 0.899], ["O", 0.3461, 0.6738, 0.6382], ["Ge", 0.1422, 0.5291, 0.8201], ["Al", 0.9399, 0.8578, 0.7142], ["O", 0.6163, 0.8872, 0.7367], ["O", 0.7994, 0.7796, 0.9102], ["O", 0.1341, 0.3854, 0.8401], ["O", 0.4919, 0.1644, 0.7445]]}, "definitions": "The barrier for holes is the channel's valence edge less the insulator's, and that for electrons is the insulator's conduction edge less the channel's. By our own rule, the glass's valence edge passes over one filled level for every 20 anions, which in oxides usually puts it 0.2 to 0.7 eV under the highest, and with nitrogen can put it further. Its conduction edge passes over up to as many empty levels that are spread over fewer than ten atoms.", "run_times": ["r²SCAN and HSE06 on the channel's crystal (8 atoms): 8 s on 16 vCPUs (Intel Xeon).", "melt, quench and vibrations of the glass with PET-MAD, 6 runs (116 atoms): 2,377 to 3,209 s each on 4 vCPUs (AMD EPYC).", "r²SCAN relaxation of the glass in the DFT code, 6 runs (116 atoms): 170 to 387 s each on 16 vCPUs (AMD EPYC, Intel Xeon).", "levels of the glass in the DFT code, once with HSE06 and twice with dielectric-dependent PBE0, 6 runs (116 atoms): 204 to 743 s each on 16 vCPUs (AMD EPYC, Intel Xeon).", "melt and quench of the insulator on the channel with PET-MAD, 10 runs (288 atoms): 1,035 to 1,558 s each on 16 vCPUs (AMD EPYC).", "r²SCAN relaxation of the stack in the DFT code, 10 runs (384 atoms): 183 to 391 s each on 16 vCPUs (AMD EPYC, Intel Xeon)."]}